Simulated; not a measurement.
{"formula": "Ba2SrIn2", "space_group": "P-3m1", "property": "optical response and colour of a metal", "method": {"name": "r²SCAN", "program": "dft", "known_error": "In our tests on 21 metals, its reflectance near 633 nm missed the measured one by 4 percentage points in the median, but by 19 to 28 in copper, TiN and AuAl₂, and in an earlier test by 38 in VN."}, "notes": ["The spectrum is that of independent particles, without local fields or spin–orbit coupling. The free electrons' damping isn't calculated, but taken as 0.1 eV. The transitions between bands are smeared by 0.1 eV, and their lifetimes, which would smooth peaks and dips, are left out.", "A reflectance is a flat surface's at normal incidence, and the colour is that of its mirror reflection in daylight. They and ε are means over polarisations. The film is free-standing and has that mean ε, and the sunlight is AM1.5G. The sphere is far smaller than the wavelength, and a value for a range is a mean over photon energy. The dip is the lowest clear local minimum from 390 to 750 nm, and its place is only rough.", "These are the figures of the magnetic order that is given, and can change much with that order. The plasma energy and colour can be far off if the moments are false."], "caution": "Some of these results are doubtful; see the notes after them.", "structure": {"cell": {"a": 5.759, "c": 7.502}, "sites": [["Ba", "2d", "1/3", "2/3", 0.3382], ["Sr", "1a", 0, 0, 0], ["In", "2d", "1/3", "2/3", 0.8607]], "relaxed_in": "r²SCAN", "starting_structure": "a calculated one from the Alexandria database"}, "values": {"unscreened_plasma_energy_of_free_electrons_eV": null, "polarisation_of_plasmon_and_onset": "none, as they are those of the mean ε", "lowest_plasmon_eV": null, "interband_onset_eV": null, "reflectance_percent": {"450 nm": 49, "550 nm": 57, "633 nm": 56, "650 nm": 58}, "permittivity_at_633_nm": {"ε1": -5.3, "ε2": 13}, "dip_in_reflectance": {"wavelength_nm": 600, "reflectance_percent": 53}, "interband_ε2": {"0.5 eV": 62, "0.75 eV": 29, "1 eV": 23, "1.25 eV": 22, "1.5 eV": 23, "2 eV": 13, "3 eV": 6.2, "5 eV": 3.2}, "plasmonic_quality_−ε1/ε2_at_633_nm": 0.41, "colour_CIELAB": {"L*": 80, "a*": -5, "b*": 6, "C*": 8}, "sunlight_absorbed_by_an_opaque_piece_percent": 44, "daylight_through_a_10_nm_film_percent": 35, "width_of_hyperbolic_range_eV": 0.0, "absorption_of_a_small_sphere_in_water_um2_per_um3": {"400 to 700 nm": 33, "700 to 1350 nm": 6.2}, "mean_interband_ε2_from_800_to_2500_nm": 28}, "ground_state": {"method": "r²SCAN", "program": "dft", "energy_above_hull_meV_per_atom": 54, "magnetic_order": "antiferromagnetic"}, "notes_on_the_results": {"notes": ["In this method it is a semimetal, whose few free carriers depend on how the Fermi level is smeared. Their plasma energy comes out about 1.1 eV (1.2 across c and 1.0 along c), which is too rough to count as a value, and the plasmon gets none either.", "The mean ε₂ of the transitions between bands is already over 1 at 0.3 eV, the lowest energy that is looked at, so no onset is given.", "At 633 nm, depending on the polarisation, it reflects 58% across c and 54% along c, a contrast of 4 points.", "The absorption of a small sphere of it in water has no strong, clear peak between 0.5 and 5 eV, but rises to 117 μm² per μm³ by 5 eV. The sphere's plasmon needs ε₁ near −3.5 and a small ε₂.", "From 0.47 eV to 1.34 eV, ε₁ is negative for one polarisation and positive for another. But to count as hyperbolic it has to be larger in size than ε₂ in both, and no such range is 0.05 eV wide. Within that stretch it comes nearest at 1.08 eV, where ε is −8.7 + 23i across c and 29 + 22i along c.", "The remaining notes are on the crystal's structure and ground state.", "Another structure of this formula, one from Alexandria in space group C2/m, lies 33 meV per atom below the crystal.", "Only some starts reach its moments, and DFT often gives such a metal moments that the real one lacks, so this one's may not be real."]}, "run_times": {"this_property": ["r²SCAN single point with independent-particle optics (5 atoms, 525 k-points, 100 bands, k·p interpolation between the k-points, spin-polarised): 1.9 min on 4 vCPUs (AMD EPYC)."]}}